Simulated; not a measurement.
{"formula": "PbCrSn2Cl8", "space_group": "P-1", "property": "effective masses", "method": {"name": "r²SCAN+U+rVV10 without spin–orbit coupling or phonons, as the bare bands' conductivity masses, averaged over each edge's carriers at 300 K", "program": "The DFT code and BoltzTraP2 26.3.1"}, "notes": ["A carrier's mass is the harmonic mean over directions.", "The distance to the next band is the least at one k-point, among the states within 0.1 eV of the edge.", "Spin–orbit coupling on its heavy atoms can change the masses markedly.", "The moments are held in their order, which a real crystal may have lost at 300 K. Another order, even of nearly the same energy, can halve or double a heavy mass.", "Values are capped at 50 mₑ. A heavier mass is only rough, and the interpolation's noise can make it far too light.", "These masses can depend strongly on the U, and with the same U two codes differed by a quarter in one of our tests. Real carriers in such a crystal may hop as small polarons, which are left out.", "The remaining notes are on the crystal's structure and ground state.", "In our tests on five chlorides and bromides, the gap in r²SCAN with a U was up to 1.5 eV too narrow.", "r²SCAN+U+rVV10 can choose the wrong magnetic order, or give one to a crystal that really has none."], "caution": "Some of these results are doubtful; see the notes after them.", "values": {"electron_mass_mₑ": 10, "electron_masses_by_direction_mₑ": {"at 15° from the normal to the ac plane": 7.0, "at 4° from the normal to the ab plane": 9.3, "at 15° from a": 21}, "electron_density_of_states_mass_mₑ": 5.9, "effective_density_of_conduction_states_at_300_K_per_cm3": 3.6e+20, "distance_to_the_next_conduction_band_of_its_spin_eV": 0.7, "hole_mass_mₑ": 7.0, "hole_masses_by_direction_mₑ": {"along b": 2.5, "at 5° from a": 35, "at 5° from the normal to the ab plane": "over 50"}, "hole_density_of_states_mass_mₑ": 7.0, "effective_density_of_valence_states_at_300_K_per_cm3": 4.6e+20, "distance_to_the_next_valence_band_of_its_spin_eV": 0.61}, "structure": {"cell": {"a": 5.916, "b": 6.733, "c": 8.445, "alpha": 88.43, "beta": 89.56, "gamma": 87.51}, "sites": [["Pb", "1a", 0, 0, 0], ["Cr", "1b", 0, 0, 0.5], ["Sn", "2i", 0.5305, 0.4929, 0.7331], ["Cl", "2i", 0.2135, 0.8277, 0.7127], ["Cl", "2i", 0.2581, 0.8974, 0.2917], ["Cl", "2i", 0.2475, 0.3428, 0.5431], ["Cl", "2i", 0.2669, 0.3347, 0.9607]], "relaxed_in": "r²SCAN+U+rVV10 (U = 1 eV on Cr)", "starting_structure": "a calculated one from the Alexandria database"}, "ground_state": {"method": "r²SCAN+U+rVV10", "program": "dft", "energy_above_hull_meV_per_atom": 70, "magnetic_order": "antiferromagnetic"}, "notes_on_the_results": {"notes": ["Holes: 2.54 mₑ along b, 34.7 at 5° from a and 240 at 5° from the normal to the ab plane, with a harmonic mean of 7.03. Their density-of-states mass, with all bands and valleys, is 6.97 mₑ. At the edge's own wavevector, the next band of its spin lies 0.77 eV lower. Among the states within 0.1 eV of the edge, that vertical distance falls to about 0.61 eV.", "The gap of these bands, 1.50 eV, is well under HSE06's, 2.84, but HSE06 can overstate the gaps of such compounds, so either may be the nearer.", "The magnetic cell is twice as large as the crystal's primitive cell. That folds the bands, so the next band can be the same one, brought from another wavevector."], "on_the_method": {"known_error": "We have no test on magnets or on bands as narrow as its electrons' and holes', whose masses depend strongly on the functional and the U, and whose real carriers often hop as small polarons."}}, "run_times": {"this_property": ["r²SCAN+U+rVV10 single point with band energies, 4 runs (24 atoms, 60 k-points, spin-polarised): from 2.0 min (bands at 38 k-points) to 5.0 min (bands at 320 k-points) on 16 vCPUs (Intel Xeon), summing to 15 min.", "BoltzTraP2, band interpolation and Boltzmann transport (24 atoms, 4 bands, 271 irreducible k-points): 2 s on 4 vCPUs (Intel Xeon).", "Together these used 3.9 vCPU-hours."]}}